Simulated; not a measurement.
{"material": "amorphous Ti₀.₉Be₀.₁O₁.₉ on GaN", "family": "amorphous insulators on GaN and silicon carbide", "design": {"channel": "GaN", "host": "Ti", "guest": "Be", "share": 0.1, "nitrogen": 0}, "what": "one cell of amorphous Ti₀.₉Be₀.₁O₁.₉", "formula": "Be4Ti33O70", "method": "Quenched from the melt with the learned potential PET-MAD, which also gave the vibrations, and relaxed with its cell in r²SCAN (our DFT code). The gap with vibrations is from one snapshot, so its difference from the gap at rest is noisy. A gap is at Γ. It passes over one filled level for every 20 anions, and up to as many empty ones that are spread over fewer than ten atoms. The number of empty levels that are passed over is 0 in r²SCAN, 0 in HSE06, and in dielectric-dependent PBE0 0 at rest and 2 in the snapshot. So those four gaps may not all end on the same level. With no empty level passed over in each, and the same filled ones, the gaps would be 3.41, 4.61, 5.20 and 4.88 eV. Our DFT code is version 0.2.0, and VASP is version 6.6.1, in our patched build r10. PET-MAD gives forces in two ways, as the gradient of its energy and by a quicker direct prediction, which needn't agree with it. This cell was quenched with the gradient, and the glasses in the method's own check against measurements with the direct forces. The optical permittivity is from r²SCAN in VASP.", "check_against_measurements": {"summary": "Barriers for holes were compared with 18 photoemission values from three groups, mostly of simple oxides on GaN. A change of insulator within one group's values was 0.63 eV off, against 1.03 eV for predicting no change, but among the metal oxides alone it was hardly better than predicting no change. Barriers for electrons failed the same check (1.6 eV off, no better than no change), and oxynitrides, the interface's own dipole and the other properties are unchecked.", "properties": {"barrier for holes": {"bar": "missed, with an error in a change of 0.63 eV, where 0.5 was allowed and predicting no change gives 1.03", "least_change_taken_as_resolved": "0.65 eV"}}, "failed": {"barrier for electrons": "an error in a change of 1.63 eV, against a bar of 0.50 and 1.60 for predicting no change"}}, "known_limit": "Against 12 measured cases on GaN and SiC, ten of this method's conduction edges were within about 0.8 eV, as often high as low. MgO's was about 3 eV too low, and that of an oxide of Al and Ti 1.5 eV too high. So a change in the barrier for electrons between insulators was no better than predicting none.", "caveats": ["By our own rule, a cell is partly crystallised if its cations' strongest Bragg peak is over half a perfect crystal's. Glassy ones have 0.15 to 0.4 of it, and some lie between.", "The hybrid's gaps of these glasses can miss those of real films by about 2 eV either way. Silica's is 9.9 eV against a measured 8.9 (Afanas'ev and Stesmans, 2000), and MgO's barriers on GaN are 2.3 eV for holes and 0.1 for electrons, against a measured 1.2 and 2.8 (Supardan and colleagues, 2019)."], "quench_ps": 13.8, "partly_crystallised": false, "density_g_cm3": 3.157, "optical_permittivity_zz": 4.325, "gap_ev": {"r2scan": 3.412, "hse06": 4.614, "dielectric_dependent_pbe0": 5.2, "dielectric_dependent_pbe0_with_vibrations": 5.085}, "cations": {"Be": {"anions_around": 3.5, "median_bond_angstrom": 1.595}, "Ti": {"anions_around": 5.091, "median_bond_angstrom": 1.892}}, "largest_force_left_ev_angstrom": 0.028, "structure_from_learned_potential": {"lattice_angstrom": [[11.337, 0.0, 0.0], [0.0, 11.337, 0.0], [0.0, 0.0, 11.337]], "sites_fractional": [["O", 0.2941, 0.8147, 0.6425], ["Ti", 0.8925, 0.9862, 0.9156], ["O", 0.5269, 0.5366, 0.071], ["O", 0.438, 0.5119, 0.8719], ["Ti", 0.6097, 0.0181, 0.7012], ["Ti", 0.8924, 0.6034, 0.5275], ["Ti", 0.8142, 0.477, 0.79], ["Ti", 0.5043, 0.1972, 0.4799], ["Ti", 0.0723, 0.9142, 0.1313], ["Ti", 0.0634, 0.6543, 0.0653], ["O", 0.0027, 0.2458, 0.2451], ["O", 0.1263, 0.1609, 0.4415], ["O", 0.7652, 0.9011, 0.9753], ["O", 0.3012, 0.7174, 0.8601], ["O", 0.7747, 0.8912, 0.4566], ["O", 0.2253, 0.6784, 0.4092], ["O", 0.0224, 0.399, 0.0638], ["Ti", 0.0947, 0.4751, 0.6862], ["O", 0.249, 0.1991, 0.2404], ["O", 0.8249, 0.783, 0.2093], ["O", 0.5994, 0.2921, 0.5709], ["O", 0.8136, 0.4845, 0.604], ["O", 0.5712, 0.2915, 0.954], ["Ti", 0.5055, 0.5836, 0.2293], ["O", 0.0662, 0.3391, 0.6063], ["O", 0.7877, 0.2106, 0.0683], ["O", 0.8678, 0.203, 0.5727], ["O", 0.2138, 0.952, 0.4641], ["O", 0.3945, 0.3102, 0.4221], ["O", 0.7332, 0.9243, 0.712], ["O", 0.9597, 0.0353, 0.0646], ["O", 0.4488, 0.8413, 0.4264], ["Ti", 0.5658, 0.6121, 0.9082], ["Ti", 0.7568, 0.3201, 0.5745], ["Ti", 0.3148, 0.0822, 0.1487], ["O", 0.768, 0.3274, 0.7522], ["O", 0.5905, 0.7154, 0.2805], ["O", 0.6206, 0.066, 0.547], ["O", 0.812, 0.0925, 0.2964], ["Ti", 0.4756, 0.856, 0.26], ["O", 0.2697, 0.967, 0.8385], ["Ti", 0.6926, 0.0377, 0.3882], ["O", 0.8464, 0.435, 0.188], ["O", 0.3814, 0.9868, 0.2545], ["O", 0.0334, 0.9654, 0.2766], ["O", 0.9023, 0.6038, 0.0426], ["O", 0.7769, 0.6372, 0.4068], ["Ti", 0.329, 0.3504, 0.2901], ["Be", 0.1268, 0.2318, 0.3161], ["O", 0.972, 0.9929, 0.5529], ["Ti", 0.0299, 0.1865, 0.5783], ["Ti", 0.0189, 0.426, 0.2538], ["Ti", 0.3695, 0.9136, 0.5367], ["O", 0.8664, 0.7281, 0.6255], ["O", 0.6317, 0.9252, 0.2931], ["Ti", 0.7724, 0.4736, 0.3251], ["Ti", 0.3606, 0.8445, 0.7839], ["O", 0.3515, 0.5183, 0.2706], ["Ti", 0.8914, 0.1497, 0.1718], ["O", 0.5792, 0.1532, 0.3512], ["O", 0.1995, 0.9922, 0.0854], ["Ti", 0.1492, 0.3513, 0.9744], ["Ti", 0.0569, 0.926, 0.4323], ["O", 0.3834, 0.7247, 0.2124], ["O", 0.9513, 0.9142, 0.7844], ["O", 0.237, 0.5587, 0.6966], ["Ti", 0.4903, 0.1508, 0.8932], ["Ti", 0.745, 0.2517, 0.9096], ["O", 0.0547, 0.5839, 0.5606], ["O", 0.6718, 0.705, 0.0127], ["Be", 0.2421, 0.0878, 0.4669], ["O", 0.156, 0.5876, 0.9652], ["O", 0.5195, 0.8795, 0.0939], ["O", 0.9828, 0.8102, 0.0211], ["Ti", 0.8225, 0.7496, 0.056], ["Ti", 0.2231, 0.118, 0.8193], ["O", 0.9424, 0.4944, 0.3783], ["Be", 0.8883, 0.4544, 0.0533], ["Ti", 0.7313, 0.7849, 0.3418], ["Ti", 0.2429, 0.6525, 0.2619], ["O", 0.6103, 0.4919, 0.2978], ["O", 0.0238, 0.775, 0.4511], ["O", 0.6835, 0.5707, 0.8143], ["O", 0.3701, 0.187, 0.7969], ["Ti", 0.2794, 0.5602, 0.8478], ["O", 0.4545, 0.3314, 0.181], ["O", 0.8463, 0.1267, 0.8673], ["Ti", 0.4589, 0.3866, 0.0361], ["O", 0.2965, 0.3912, 0.0263], ["O", 0.1504, 0.7675, 0.1623], ["O", 0.5308, 0.9869, 0.8774], ["O", 0.8134, 0.4044, 0.9442], ["Be", 0.1161, 0.6798, 0.4864], ["O", 0.1032, 0.564, 0.2036], ["O", 0.9675, 0.5191, 0.7779], ["O", 0.1225, 0.1263, 0.6964], ["O", 0.4718, 0.9313, 0.6707], ["Ti", 0.5964, 0.8639, 0.9655], ["O", 0.1668, 0.4038, 0.8267], ["O", 0.1531, 0.1925, 0.9455], ["Ti", 0.8746, 0.8864, 0.6428], ["O", 0.7647, 0.3468, 0.4132], ["O", 0.1604, 0.374, 0.3246], ["O", 0.6298, 0.1546, 0.7942], ["O", 0.4117, 0.1358, 0.0342], ["O", 0.5175, 0.7591, 0.8573], ["O", 0.3712, 0.0907, 0.5135]]}, "structure_after_r2scan": {"lattice_angstrom": [[11.1, 0.18, 0.054], [0.18, 11.583, -0.153], [0.054, -0.153, 11.198]], "sites_fractional": [["O", 0.294, 0.819, 0.6384], ["Ti", 0.8928, 0.979, 0.9016], ["O", 0.5305, 0.5401, 0.0744], ["O", 0.4314, 0.5228, 0.8741], ["Ti", 0.6172, 0.0158, 0.7027], ["Ti", 0.8756, 0.5972, 0.538], ["Ti", 0.8103, 0.4692, 0.7931], ["Ti", 0.5016, 0.1954, 0.4813], ["Ti", 0.0764, 0.9038, 0.1263], ["Ti", 0.0617, 0.6441, 0.0658], ["O", 0.0032, 0.2435, 0.235], ["O", 0.1295, 0.162, 0.4317], ["O", 0.7668, 0.896, 0.9702], ["O", 0.2825, 0.7265, 0.8571], ["O", 0.7877, 0.8895, 0.4543], ["O", 0.2032, 0.6913, 0.4137], ["O", 0.0225, 0.4063, 0.0633], ["Ti", 0.0957, 0.4725, 0.6792], ["O", 0.2571, 0.1996, 0.2341], ["O", 0.8349, 0.7818, 0.208], ["O", 0.5884, 0.288, 0.5802], ["O", 0.7935, 0.4808, 0.6062], ["O", 0.5717, 0.2932, 0.9519], ["Ti", 0.5011, 0.5913, 0.2338], ["O", 0.0634, 0.3411, 0.5966], ["O", 0.7878, 0.2051, 0.0635], ["O", 0.8641, 0.2094, 0.5581], ["O", 0.2193, 0.9581, 0.4668], ["O", 0.3911, 0.3078, 0.4199], ["O", 0.7528, 0.9339, 0.7131], ["O", 0.9609, 0.0217, 0.0571], ["O", 0.4619, 0.8391, 0.4328], ["Ti", 0.5602, 0.6183, 0.9136], ["Ti", 0.7465, 0.3214, 0.5692], ["Ti", 0.3219, 0.0732, 0.1528], ["O", 0.7708, 0.3217, 0.7492], ["O", 0.5978, 0.7193, 0.2648], ["O", 0.623, 0.0625, 0.5476], ["O", 0.82, 0.0861, 0.2907], ["Ti", 0.4775, 0.8556, 0.2632], ["O", 0.2664, 0.9743, 0.8384], ["Ti", 0.7006, 0.0357, 0.3885], ["O", 0.8355, 0.4402, 0.1851], ["O", 0.3823, 0.9891, 0.2713], ["O", 0.037, 0.9423, 0.2778], ["O", 0.8968, 0.6017, 0.0355], ["O", 0.7771, 0.6393, 0.4066], ["Ti", 0.3321, 0.3508, 0.2845], ["Be", 0.1301, 0.2326, 0.307], ["O", 0.9703, 0.0113, 0.5496], ["Ti", 0.0286, 0.1901, 0.5693], ["Ti", 0.0137, 0.4231, 0.251], ["Ti", 0.3775, 0.9177, 0.5403], ["O", 0.8468, 0.723, 0.6326], ["O", 0.6359, 0.9241, 0.2954], ["Ti", 0.7635, 0.4731, 0.3281], ["Ti", 0.3531, 0.8463, 0.7841], ["O", 0.3435, 0.5196, 0.2699], ["Ti", 0.8945, 0.144, 0.1639], ["O", 0.5845, 0.1497, 0.3518], ["O", 0.2048, 0.985, 0.0893], ["Ti", 0.1543, 0.3632, 0.9677], ["Ti", 0.0616, 0.9327, 0.4407], ["O", 0.3791, 0.7263, 0.2298], ["O", 0.9699, 0.903, 0.7759], ["O", 0.2323, 0.5652, 0.6826], ["Ti", 0.4941, 0.1515, 0.8988], ["Ti", 0.7504, 0.2451, 0.9016], ["O", 0.0424, 0.5845, 0.559], ["O", 0.6666, 0.7117, 0.0132], ["Be", 0.2461, 0.0899, 0.4653], ["O", 0.1629, 0.5693, 0.9679], ["O", 0.5063, 0.8854, 0.0949], ["O", 0.9872, 0.7972, 0.016], ["Ti", 0.8238, 0.7504, 0.0514], ["Ti", 0.2225, 0.1244, 0.8161], ["O", 0.9323, 0.4787, 0.3832], ["Be", 0.8832, 0.4566, 0.0515], ["Ti", 0.7366, 0.7847, 0.3398], ["Ti", 0.234, 0.6517, 0.2682], ["O", 0.5969, 0.5064, 0.3201], ["O", 0.0269, 0.8015, 0.5177], ["O", 0.6779, 0.5671, 0.8181], ["O", 0.3741, 0.1841, 0.7985], ["Ti", 0.2756, 0.572, 0.8363], ["O", 0.4707, 0.3368, 0.1845], ["O", 0.8609, 0.1222, 0.8584], ["Ti", 0.465, 0.3911, 0.04], ["O", 0.3005, 0.3799, 0.0366], ["O", 0.1549, 0.7559, 0.153], ["O", 0.5404, 0.9904, 0.8781], ["O", 0.8119, 0.399, 0.9441], ["Be", 0.1097, 0.6898, 0.5143], ["O", 0.0896, 0.5679, 0.2125], ["O", 0.9641, 0.5137, 0.7751], ["O", 0.1267, 0.134, 0.6875], ["O", 0.4762, 0.9286, 0.6765], ["Ti", 0.5923, 0.8659, 0.966], ["O", 0.1799, 0.4065, 0.8146], ["O", 0.1509, 0.2059, 0.9406], ["Ti", 0.8934, 0.8759, 0.6322], ["O", 0.7461, 0.345, 0.4065], ["O", 0.1585, 0.3724, 0.3173], ["O", 0.6394, 0.1508, 0.7981], ["O", 0.4224, 0.1296, 0.0422], ["O", 0.5085, 0.7638, 0.8604], ["O", 0.3739, 0.0925, 0.5186]]}, "run_times": ["r²SCAN and HSE06 on the channel's crystal in our DFT code (4 atoms): 11 s on 16 vCPUs (Intel Xeon).", "melt and quench of the insulator on the channel with PET-MAD, 10 runs (290 atoms): 1,353 to 1,752 s each on 16 vCPUs (AMD EPYC).", "r²SCAN relaxation of the stack in our DFT code, 10 runs (380 atoms): 423 to 1,025 s each on 16 vCPUs (Intel Xeon).", "melt, quench and vibrations of the glass with PET-MAD, on its energy's gradient, 6 runs (107 atoms): 2,519 to 2,680 s each on 4 vCPUs (Intel Xeon).", "r²SCAN relaxation of the glass in our DFT code, 6 runs (107 atoms): 161 to 912 s each on 16 vCPUs (AMD EPYC, Intel Xeon).", "levels of the glass in our DFT code, once with HSE06 and twice with dielectric-dependent PBE0, 6 runs (107 atoms): 294 to 857 s each on 16 vCPUs (AMD EPYC, Intel Xeon)."]}